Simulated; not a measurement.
{"title": "Y dissolved in V₂N", "series": ["Guests in V₂N, on the V site", "Y in conducting nitrides, on a metal's site"], "method": "Plane-wave PAW DFT in our DFT code, in a neutral periodic cell of the ideal crystal, of fixed size, at 0 K, with no zero-point energy or spin–orbit coupling. The learned potential PET-MAD-S 1.6 proposed starting structures, and gives none of the values. r²SCAN relaxed them with quicker settings: a 2×2×2 k-mesh, a smearing of 0.2 eV, coarser grids, larger cores for a host's late metals, and plane waves that fade out around 390 eV. r²SCAN's energies are single points at those structures, on a 6×6×6 mesh (interpolated from a coarser one) with that cutoff at 510 eV and a search for lower electronic and magnetic states, and are extrapolated from a smearing of 0.1 eV to none. PBEsol, RPBE and optB86b-vdW gave single points on the coarse mesh, with spin only where r²SCAN has moments and with those structures stretched to each one's own lattice, and take r²SCAN's correction for the mesh.", "definitions": "A solution energy is that of putting one guest atom in the crystal, and is positive where that costs energy. The guest comes from hexagonal close-packed Y. A removed host atom goes to a reservoir at either of two limits. Each is where the host meets that pure element (body-centred cubic V; N₂ gas) or, if that comes first, where the other element's vacancies cost nothing. Each method has its own limits, which are named as in r²SCAN. These are outer bounds, which ignore antisites, the host's other compounds and any that the guest would form. A relaxation volume is by how much the defect would swell the crystal at a fixed shape (which the bulk modulus also assumes), from the cell's pressure. The strain energy is roughly what that swelling would take off the solution energy, and hasn't been taken off. A route's highest saddle includes the making of any vacancy, and so is its activation energy in equilibrium, along its easiest direction. Routes and sites that aren't listed aren't compared, and may be lower.", "known_errors": "These solution energies haven't been checked against measurements. In compounds, activation energies were on average 51% off the measured ones, and 9 of 10 were too high. That misses our mark for the values. In tests, a final mesh 1.6 times as dense moved 9 solution energies by 0.03 eV on average (0.9% of their size, and 0.06 eV at most). Cells of twice the size moved 15 solution energies by 0.05 eV on average (1.4% of their size, and 0.19 eV at most). VASP in our DFT code's place moved 9 solution energies by 0.01 eV on average (0.3% of their size, and 0.03 eV at most).", "host": {"name": "V₂N", "structure": "ε-Fe₂N type, a hexagonal metal with half its octahedral holes filled", "space_group": "P-31m (162)", "r²SCAN lattice constants, Å": [4.876, 4.876, 4.515], "r²SCAN bulk modulus, GPa": 287, "supercell": "108 sites, at least 10.75 Å from their images", "formation energy, eV per atom": {"r²SCAN": -1.1, "PBEsol": -1.12, "RPBE": -0.85, "optB86b-vdW": -1.1}, "r²SCAN mean Bader charges, e": {"V": 0.89, "N": -1.79}, "r²SCAN chemical potentials, in eV from the pure elements'": {"V-rich": {"V": 0.0, "N": -3.29}, "N-rich": {"V": -1.64, "N": 0.0}}}, "sites": {"on the V site": {"solution energy, eV": {"against pure V": {"r²SCAN": 2.35, "PBEsol": 2.28, "RPBE": 2.15, "optB86b-vdW": 2.13}, "V-rich": {"r²SCAN": 2.35, "PBEsol": 2.28, "RPBE": 2.15, "optB86b-vdW": 2.13}, "N-rich": {"r²SCAN": 0.7, "PBEsol": 0.6, "RPBE": 0.87, "optB86b-vdW": 0.48}}, "agreement": "r²SCAN, PBEsol, RPBE and optB86b-vdW put its value against pure V from 2.13 to 2.35 eV, a spread of 9% of r²SCAN's value.", "in r²SCAN": {"guest's nearest atoms' distances, Å": {"N": [2.17, 2.18, 2.18], "V": [2.8, 2.8]}, "guest's Bader charge, e": 1.4, "guest's Bader volume, Å³": 12.4, "guest's moment, μB": 0.0, "relaxation volume, Å³": 11.6, "those distances in the perfect crystal, Å": {"N": [1.98, 1.98, 1.98]}, "guest's distance from the site, Å": 0.06, "largest move of a host atom, Å": 0.21, "strain energy of the fixed cell, eV": 0.11, "atoms around the guest (x y z from it, Å)": "N -0.91 1.57 1.18; N 1.75 0.00 -1.31; N -0.88 -1.51 -1.31; V 0.79 1.47 2.25; V -1.67 0.06 2.25; V 0.84 -1.45 2.28; V -0.04 -2.87 -0.06; V 2.51 -1.40 -0.06; V 0.81 -1.40 -2.38; V 2.50 1.46 -0.13; V -2.51 -1.44 -0.13; V -2.54 1.45 0.01; V 0.01 2.93 0.01; V -1.68 -0.05 -2.42; V 0.88 1.43 -2.42; N 1.61 -2.78 1.05; N -3.27 0.03 -1.21; N 1.61 2.84 -1.21"}}}, "compared": {"V-rich": {"each route's highest saddle over the guest on its lowest site, eV": {"by V vacancies": {"r²SCAN": 4.84, "PBEsol": 5.22, "RPBE": 4.54, "optB86b-vdW": 4.98}}}, "N-rich": {"each route's highest saddle over the guest on its lowest site, or in a pair with a vacancy where that lies lower, eV": {"by V vacancies": {"r²SCAN": 3.26, "PBEsol": 3.54, "RPBE": 3.26, "optB86b-vdW": 3.34}}, "such a pair's depth under the lowest site, with its vacancy paid for and with no clusters, eV": {"on V sites": {"r²SCAN": 0.07, "PBEsol": -0.08, "RPBE": -0.24, "optB86b-vdW": -0.02}}}}, "run_times": ["r²SCAN relaxation of the perfect supercell, in our DFT code (108 atoms): 55 s on 16 vCPUs (AMD EPYC).", "r²SCAN single points at the full cutoff, on the fine mesh with a search for lower electronic states, and on the coarse mesh, in our DFT code (108 atoms): 657 s on 16 vCPUs (AMD EPYC).", "single points in PBEsol, RPBE, optB86b-vdW, in our DFT code (108 atoms): 103 s on 8 vCPUs (AMD EPYC).", "relaxations of a reference crystal or molecule in each functional, in our DFT code, 8 runs (1 to 9 atoms): 8 to 49 s each on 8 vCPUs (AMD EPYC).", "a search for single sites' forms with the learned potential PET-MAD-S 1.6, which only proposes structures (108 atoms): 58 s on 4 vCPUs (Intel Xeon).", "r²SCAN relaxations of one site, in our DFT code (108 atoms): 80 s on 8 vCPUs (AMD EPYC 9755).", "r²SCAN single points at the full cutoff, on the fine mesh with a search for lower electronic states, and on the coarse mesh, in our DFT code (108 atoms): 37 s on one H100.", "single points in PBEsol, RPBE, optB86b-vdW, in our DFT code (108 atoms): 18 s on one H100."]}